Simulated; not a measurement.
{"formula": "WFeB", "space_group": "I4/mcm", "property": "random alloy", "of": {"alloy": "(W1-xFex)2B", "x": 0.5}, "method": {"name": "r²SCAN on a special quasirandom cell of 48 atoms, at 0 K and without the entropy of mixing", "program": "The DFT code, and icet 4.0 for the arrangement", "known_error": "We have no test on such alloys, and in our tests on eight alloys of two metals, the mixing energy missed the measured or fitted one by 17 meV per atom on average, and by 48 in Cu–Au."}, "notes": ["In our tests on metals, r²SCAN made strong magnets' moments 14% too large on average, and gave moments to many that have no magnetic order, which can also shift a mixing energy.", "r²SCAN puts the magnetic metals Cr, Fe and Co too low in energy beside many of their compounds, so one that has been made can seem unstable, most of all where that element is among its competing phases. In our tests, the formation energies of CoSb, Co₂P, Zr₂Co, HfCo₂, FeGe, FeSi and Cr₃Si lay about 0.1 to 0.2 eV per atom above measured ones, but those of Pt's alloys with Cr or Fe (CrPt₃, FePt, FePt₃ and Fe₃Pt) lay about as far below."], "caution": "Some of these results are doubtful; see the notes after them.", "structure": {"cell": {"a": 5.364, "c": 4.561}, "sites": [[{"W": 0.5, "Fe": 0.5}, "8h", 0.1688, 0.6688, 0], ["B", "4a", 0, 0, 0.25]], "relaxed_in": "r²SCAN", "starting_structure": "one between the relaxed W2B and Fe2B, both begun in the structure of W2B, which is a measured one from the Crystallography Open Database"}, "values": {"mixing_energy_meV_per_atom": 116.3, "interaction_parameter_eV_per_shared_site": 0.698, "formation_energy_eV_per_atom": -0.138, "net_spin_moment_μB_per_atom": 0.78, "mean_sizes_of_spin_moments_in_atomic_spheres_μB": {"Fe": 2.45}, "density_g_per_cm3": 12.68, "volume_Å3_per_atom": 10.94, "volume_above_vegards_law_percent": 2.9}, "ground_state": {"method": "r²SCAN", "program": "dft", "energy_above_hull_meV_per_atom": 177}, "notes_on_the_results": {"notes": ["The cell didn't keep the structure that is given, since the atoms of one kind of site moved 0.18 Å together, so its values are those of a distorted form.", "Among measured and predicted phases the hull is of W2FeB2 (P4/mbm) and Fe, and lies 61 meV per atom below the end members in this structure, from which the mixing energy is taken.", "The mixing energy takes the end members on the cell's own k-points, and would be 116.4 meV per atom with them on their usual meshes. In our tests on small cells of metals, the k-points left errors of up to 4 meV per atom in the mixing energy.", "The cell's spins were started in the ferromagnetic order that was found for Fe2B. No other start was tried, so a lower state may exist, and a real alloy's spins may be disordered. The mixing energy is taken from each end member's own lowest state, which for W2B has no moments.", "The structure is the supercell's average, in W2B's symmetry, and the atoms lie up to 0.24 Å from its sites. A learned potential took the relaxation's first steps, and DFT finished it.", "The formation energy is relative to ferromagnetic bcc Fe, bcc W and α-rhombohedral B.", "Another structure of this formula, one from the Materials Project in space group Pnma, lies 163 meV per atom below the crystal. That structure has a formation energy of −0.301 eV per atom and 10.5 Å³ per atom, and is listed with 12 atoms in its primitive cell. On its own mesh of k-points, that structure's gap is zero in r²SCAN. The Materials Project or the COD lists a sample in that space group."]}, "run_times": {"this_property": ["r²SCAN single point, 5 runs (6 atoms): from 4 s (8×8×8 k-mesh, light settings) to 8 s (8×8×8 k-mesh, spin-polarised, light settings) on 4 vCPUs, summing to 29 s.", "r²SCAN relaxation, 2 runs (6 atoms): 5 s (8×8×8 k-mesh, 7 steps) and 12 s (11×11×11 k-mesh, 5 steps) on 4 vCPUs.", "r²SCAN single point with band energies (6 atoms, 576 k-points, bands at 248 k-points): 10 s on 4 vCPUs (Intel Xeon 6975P-C).", "r²SCAN single point with density of states (6 atoms, 256 k-points, 2,048-point k-mesh for the density of states): 5 s on 4 vCPUs (Intel Xeon 6975P-C).", "r²SCAN+SOC single point with density of states (6 atoms, 256 k-points, 2,048-point k-mesh for the density of states): 24 s on 4 vCPUs (Intel Xeon).", "The learned potential PET-OMat, first guess at the structure, which DFT may not use (6 atoms): 7 s on 4 vCPUs (Intel Xeon).", "r²SCAN single point, 22 runs: from 4 s (6 atoms, 192 k-points, spin-polarised) to 13 s (6 atoms, 12×12×12 k-mesh, spin-polarised) on 4 vCPUs (AMD EPYC), summing to 2.6 min.", "r²SCAN single point, 3 runs (spin-polarised): from 5 s (12 atoms, 768 k-points) to 2.9 min (48 atoms, 6×6×6 k-mesh) on 16 vCPUs, summing to 3.1 min.", "r²SCAN relaxation, 5 runs (spin-polarised): from 4 s (6 atoms, 9×9×9 k-mesh, 6 steps) to 11 min (48 atoms, 100 k-points, 7 steps) on 16 vCPUs, summing to 12 min.", "r²SCAN relaxation, 2 runs (6 atoms, spin-polarised): 5 s (256 k-points, 2 steps) and 8 s (7×7×7 k-mesh, 7 steps) on 4 vCPUs (AMD EPYC).", "r²SCAN single point with band energies (6 atoms, 12×12×12 k-mesh, bands at 349 k-points, spin-polarised): 9 s on 16 vCPUs (Intel Xeon).", "The learned potential PET-OMat, relaxations of the shaken end members, with the choice of their supercell (48 atoms): 48 s on 4 vCPUs (Intel Xeon).", "icet and the learned potential PET-OMat, search for a special quasirandom structure, and its relaxation to start DFT from (48 atoms): 26 s on 4 vCPUs (Intel Xeon).", "Together these used 4.4 vCPU-hours.", "Of these, the runs added for a random alloy's supercell (methods run: r²SCAN, a learned potential) used 4.4 vCPU-hours.", "A calculation may also rest on runs that weren't added for it.", "Its runs, timed or not, include those on its pure end members."]}}